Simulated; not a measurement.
{"formula": "CsCeNiS3", "space_group": "Cmcm", "property": "Bader charges", "method": {"name": "r²SCAN+rVV10, with Bader's analysis of the density", "program": "our DFT code", "known_error": "In our tests on over 100 crystals, our DFT code's and VASP's mean charges of an element differed by 0.01 e in the median, and by about 0.3 e at most, in perchlorates, where our DFT code's match a calculation with all the electrons."}, "notes": ["A Bader charge is not an oxidation state: in a salt it's usually smaller, and in an alloy it also counts how the atoms share the space.", "Our own script averages the atoms' charges, and gives any maximum of the density on a bond between two like atoms of a non-metal or metalloid to those atoms.", "The remaining notes are on the crystal's structure and ground state.", "r²SCAN leaves the 4f electron of trivalent Ce at the Fermi level, which can make an insulator a metal. A partly filled 4f shell has several states in r²SCAN, and a calculation can end in one that is up to 0.1 eV per atom above the lowest.", "r²SCAN's large moments can open a gap in a chalcogenide or pnictide of Fe, Co or Ni that is really a metal, as FeSe is, though a real gap may also be over twice as wide.", "r²SCAN+rVV10 can choose the wrong magnetic order, or give one to a crystal that really has none."], "caution": "The crystal's structure or ground state is in some doubt; see the notes after the results.", "values": {"mean_charges_e": {"Cs": 0.81, "Ce": 1.9, "Ni": 0.54, "S": -1.08}, "mean_basin_volumes_Å3": {"Cs": 36.2, "Ce": 18.4, "Ni": 13.3, "S": 29.9}}, "structure": {"cell": {"a": 4.032, "b": 14.799, "c": 10.557}, "sites": [["Cs", "4c", 0, 0.2627, 0.25], ["Ce", "4a", 0, 0, 0], ["Ni", "4c", 0, 0.5365, 0.25], ["S", "4c", 0, 0.9582, 0.25], ["S", "8f", 0, 0.3838, 0.5654]], "relaxed_in": "r²SCAN+rVV10", "starting_structure": "a calculated one from the Alexandria database"}, "ground_state": {"method": "r²SCAN+rVV10", "program": "our DFT code", "energy_above_hull_meV_per_atom": 18, "magnetic_order": "antiferromagnetic", "kind_of_order_is_decided_in_this_method": false}, "notes_on_the_results": {"notes": ["The remaining notes are on the crystal's structure and ground state.", "Its Ce comes out tetravalent, with no moment, which is doubtful in a compound without N, O, F or Cl: in our tests Ce was trivalent in all 30 such compounds that had a gap and a measured structure, though most of their formulas ask for that. So the real crystal, if it exists, may have moments on Ce, and then a narrower gap or none, whatever the method's usual error."]}, "run_times": {"this_property": ["Our DFT code, r²SCAN+rVV10 single point with Bader charges (24 atoms, 72 k-points, spin-polarised): 3.5 min on 16 vCPUs (Intel Xeon)."]}}